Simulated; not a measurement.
{"fragment": "Al(N(CH3)2)3", "formula": "AlC6H18N3", "face": "θ-CuAl₂(001)", "about": "Part of a network of reactions for the thermal atomic layer deposition of CuAl2 on itself. The slab was cut from the crystal at rev-vdW-DF2's lattice (a = 6.044, c = 4.870 Å), and is 7.1 Å thick, with its lowest 55% of atoms held and Al outermost. In rev-vdW-DF2 it had the lowest surface energy of 29 endings of 9 low-index faces that aren't polar, each in its smallest cell, at chemical potentials midway between those of the film's equilibria with its two neighbouring solids. In rev-vdW-DF2's tests of this slab with Cl, CO and an adatom, a finer k-mesh than the energies' moved an energy of adsorption by up to 0.07 eV (5.8%), a wider cell (where the site was the same) by 0.02 eV (1.8%), and more held layers by 0.10 eV (8.0%), where the percentages are of those energies' mean size. The film is taken to be this form of the crystal, though it may grow in another, or be amorphous.", "method": "Plane-wave PAW DFT. rev-vdW-DF2 made the structures and vibrations, from starts that learned potentials proposed, and r²SCAN+rVV10, optB88-vdW and RPBE are single points on those structures. optB88-vdW is close kin to rev-vdW-DF2, so their agreement shows little, and RPBE has no dispersion, so it binds large fragments too weakly. A star marks what is adsorbed. Each fragment is alone in its cell on a clean face, where a film that grows is crowded and rough. Energies are electronic, with no zero-point energy unless they say so. The slab is Al80Cu30, with its lowest 60 atoms held, in a cell of 1.83 nm² by 27.5 Å, with a dipole correction. Its k-mesh is 2×2 shifted for structures and 3×3 for energies, which are extrapolated from a Gaussian smearing of 0.2 eV. Each energy had a search for lower electronic states. rev-vdW-DF2's also tested for a magnet, and the other methods have spin only where it found one. Free molecules and solids were relaxed in rev-vdW-DF2 too, in cells and meshes of their own, and each method has one cutoff for them and the slab. Atoms count as bonded within 1.22 times the sum of their covalent radii plus 0.1 Å, and hollows of different stacking aren't told apart. Wavenumbers are with the slab held still, so by the reduced mass the stretch of a bond to one of its atoms is too low, by up to about half where that atom is much the lighter.", "search": "The learned potential PET-MAD relaxed 112 starts, which were made by bringing the free molecule down onto the face, and as that could put its centre on the slab, 72 more that were docked. It then tried 96 changes to the lowest. Another learned potential relaxed 144 more starts. DFT relaxed 4 of the proposed structures.", "known_errors": ["Against 9 binding energies of H, O and small molecules on Ru, Rh and Ir, derived from measurements, the mean absolute error was 0.33 eV (29% of the mean size) in rev-vdW-DF2, 0.49 (43%) in r²SCAN+rVV10, 0.33 (29%) in optB88-vdW and 0.29 (25%) in RPBE. In rev-vdW-DF2, all of them were too strong. RPBE's error is mostly that of NH₃ and two alkanes, which it binds too weakly or not at all. In rev-vdW-DF2, 7 differences between them of over 0.2 eV (0.61 on average) were 25% off, and 100% had the right sign. So rev-vdW-DF2 missed our pass mark (0.2 eV and 25%, with differences under 50% off and 85% right in sign). Trends between faces are barely tested. No measured case had a halogen, a precursor or a large ligand, or was on Mo or a compound.", "In all 26 whole reactions that were checked against tabulated enthalpies (of metal halides, carbonyls and RuO₄), all four methods put the way from the gaseous precursor to the film too far uphill, by a mean 1.6 to 1.9 eV a molecule (47% to 57% of the mean size). Their spread doesn't show this error, and how it's shared among the steps is unknown.", "A random 75 early fragments were searched again, about three times as hard and from another seed. In rev-vdW-DF2 that found a state over 0.1 eV lower (3% of a mean formation energy) in 6 of them, by at most 0.8 eV. The larger ones among them had had about 50 to 65 starts on PET-MAD, where later ones have 112."], "adsorption_energy_eV": {"reaction": "Al(N(CH3)2)3(g) → Al(N(CH3)2)3*", "rev-vdW-DF2": -2.69, "r²SCAN+rVV10": -2.92, "optB88-vdW": -2.8, "RPBE": -1.07, "range": "1.85 eV, 78% of their mean size (0.23 eV without RPBE)", "signs": "agree"}, "formation_energy_eV": {"reaction": "Al(solid) + 6 CH4(g) + 3 NH3(g) → Al(N(CH3)2)3* + 7.5 H2(g)", "rev-vdW-DF2": 2.29, "r²SCAN+rVV10": 2.8, "optB88-vdW": 1.83, "RPBE": 5.38, "range": "3.55 eV, 115% of their mean size (0.97 eV without RPBE)", "signs": "agree"}, "desorption": {"about": "Whole, by detailed balance with an ideal gas, assuming that every collision sticks with no barrier, on 15 sites a nm². It may react sooner. The adsorbate's atoms vibrate harmonically on a rigid slab, with imaginary modes and those under 50 cm⁻¹ raised to that, which understates the entropy of what is loosely bound.", "°C": [200, 300, 400], "rev-vdW-DF2_zero_point_change_on_adsorbing_eV": 0.05, "free_energy_of_adsorption_at_10_Pa_eV": {"rev-vdW-DF2": [-1.16, -0.86, -0.55], "r²SCAN+rVV10": [-1.4, -1.09, -0.79], "optB88-vdW": [-1.27, -0.97, -0.66], "RPBE": [0.45, 0.76, 1.06]}, "log10_rate_constant_per_s": {"rev-vdW-DF2": [-8.6, -3.8, -0.4], "r²SCAN+rVV10": [-11.1, -5.8, -2.2], "optB88-vdW": [-9.8, -4.7, -1.2], "RPBE": [8.6, 10.4, 11.7], "range": [19.7, 16.2, 13.9], "range_without_RPBE": [2.5, 2.0, 1.8]}}, "in_rev-vdW-DF2": {"bonded": "Al to 3 Al; N to 1 Al (×2)", "bonds_to_the_slab_Å": {"Al1–Al(s)": [2.64, 2.86, 3.09], "N6–Al(s)": [2.05], "N15–Al(s)": [2.01]}, "own_bonds_Å": {"Al1–N6": 1.96, "C2–N6": 1.48, "N6–C7": 1.49, "Al1–N15": 1.98, "C11–N15": 1.48, "N15–C16": 1.49, "Al1–N24": 1.81, "C20–N24": 1.45, "N24–C25": 1.45}, "bader_charge_e": "not given, as its basins were doubtful", "work_function_eV": {"clean": 4.06, "with_it": 3.54}, "largest_move_of_a_slab_atom_Å": 0.6, "wavenumbers_cm-1": "55 57 65 67 86 98 148 160 167 187 202 208 213 216 230 243 246 261 280 281 288 332 357 365 388 438 468 502 527 624 875 880 972 1009 1014 1056 1069 1073 1077 1081 1088 1122 1130 1133 1162 1196 1199 1254 1377 1382 1393 1402 1407 1410 1412 1414 1418 1420 1424 1425 1431 1442 1448 1451 1458 1469 2821 2828 2843 2856 2874 2888 2899 2903 2951 2953 2955 2956 2958 2960 2973 3002 3009 3026", "poses_and_their_eV_above_it_on_the_structures_mesh": [["Al to 3 Al; N to 1 Al (×2)", 0.0], ["Al to 3 Al; N to 1 Al (×2)", 0.28], ["Al to 2 Al; N to 1 Al (×2)", 0.33]], "structure_Å": "Al1 0.00 0.00 2.32; C2 -2.93 -0.03 3.04; H3 -2.67 -0.16 4.11; H4 -3.86 0.57 2.99; H5 -3.15 -1.00 2.60; N6 -1.84 0.66 2.31; C7 -1.79 2.06 2.81; H8 -0.96 2.61 2.35; H9 -1.65 2.07 3.90; H10 -2.74 2.58 2.57; C11 -1.04 -2.74 3.05; H12 -1.10 -2.41 4.10; H13 -0.80 -3.82 3.03; H14 -2.03 -2.62 2.57; N15 -0.01 -1.98 2.31; C16 1.31 -2.39 2.85; H17 1.50 -3.46 2.64; H18 2.13 -1.81 2.40; H19 1.35 -2.23 3.94; C20 2.31 1.13 3.63; H21 2.40 2.15 4.05; H22 3.02 0.48 4.19; H23 2.64 1.17 2.58; N24 0.95 0.64 3.72; C25 0.48 0.58 5.09; H26 -0.55 0.19 5.14; H27 1.11 -0.08 5.72; H28 0.47 1.58 5.57; Al(s) -0.09 -2.04 0.31; Al(s) -2.26 0.64 0.30; Al(s) 0.83 0.78 -0.06"}, "run_times": ["a search for a fragment's poses with the learned potential PET-MAD (138 atoms): 2,027 s on 16 vCPUs (AMD EPYC).", "relaxations with a learned potential, and not DFT (138 atoms): 53 s on one shared H100.", "rev-vdW-DF2 relaxation of a slab, 5 runs (110 to 138 atoms): 31 to 1,029 s each on 16 vCPUs (AMD EPYC, Intel Xeon).", "rev-vdW-DF2 single point on a slab, with a search for lower electronic states, 3 runs (110 to 138 atoms): 26 to 565 s each on 16 vCPUs (AMD EPYC, Intel Xeon).", "r²SCAN+rVV10 single point on a slab, with a search for lower electronic states, 2 runs (110 to 138 atoms): 165 to 359 s each on 16 vCPUs (AMD EPYC, Intel Xeon).", "optB88-vdW single point on a slab, with a search for lower electronic states, 2 runs (110 to 138 atoms): 61 to 104 s each on 16 vCPUs (AMD EPYC).", "RPBE single point on a slab, with a search for lower electronic states, 2 runs (110 to 138 atoms): 47 to 156 s each on 16 vCPUs (AMD EPYC, Intel Xeon).", "rev-vdW-DF2 force constants of an adsorbate by finite differences in the DFT code, 5 runs (138 atoms): 855 to 1,129 s each on 16 vCPUs (AMD EPYC)."]}